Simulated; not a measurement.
{"formula": "Hf(SO4)2·4H2O", "space_group": "Fddd", "property": "band gap under pressure", "method": {"name": "r²SCAN+rVV10, from cells of slightly less and more volume with the shape and atoms relaxed, at 0 K", "program": "dft", "known_error": "In our tests of r²SCAN on nine mostly stiff crystals without moments, the gap's dE/d ln V was on average 1.0 eV from the measured one and its dE/dP 7 meV per GPa, though a soft crystal's error per GPa can be many times that."}, "notes": ["Its molecules, chains or layers are only weakly bound to one another, so the modulus, and any slope per GPa, is rough.", "The slopes leave out spin–orbit coupling, which can change them.", "The remaining notes are on the crystal's structure and ground state.", "The gap in r²SCAN+rVV10 is typically 20 to 30% too narrow, by our tests."], "structure": {"origin_choice": 2, "cell": {"a": 5.398, "b": 11.646, "c": 25.744}, "sites": [["Hf", "8a", 0.125, 0.125, 0.125], ["H", "32h", 0.0644, 0.2465, 0.9418], ["H", "32h", 0.1168, 0.3562, 0.2751], ["S", "16g", 0.125, 0.125, 0.4315], ["O", "32h", 0.0949, 0.3195, 0.3094], ["O", "32h", 0.0956, 0.0235, 0.8528], ["O", "32h", 0.0967, 0.3564, 0.7135]], "relaxed_in": "r²SCAN+rVV10", "starting_structure": "a measured one from the Crystallography Open Database"}, "values": {"gap_slope_with_pressure_meV_per_GPa": 63.3, "gap_slope_with_log_volume_eV": -4.09, "least_direct_gap_slope_with_log_volume_eV": -4.05, "hydrostatic_bulk_modulus_GPa": 64.6}, "ground_state": {"method": "r²SCAN+rVV10", "program": "dft", "energy_above_hull_meV_per_atom": 0, "band_gap_eV": 5.31, "band_gap_with_spin_orbit_eV": 5.3, "magnetic_order": "none"}, "notes_on_the_results": {"notes": ["With 2% less and more volume (steps of 0.02 in ln V), and the shape and atoms relaxed, the pressure changes by +1.38 and −1.20 GPa, which is a bulk modulus of 64.6 GPa. Each 1% of volume changes a by 0.78%, b by 0.00% and c by 0.22%.", "The r²SCAN+rVV10 gap changes by +81 meV when squeezed and by −83 meV when stretched, so dE/d ln V is −4.09 eV and dE/dP is 63.3 meV per GPa.", "The least direct gap changes by +80 meV when squeezed and by −83 meV when stretched, so its dE/d ln V is −4.05 eV and its dE/dP is 62.8 meV per GPa."]}, "run_times": {"this_property": ["r²SCAN+rVV10 relaxation in a fixed cell, 6 runs (46 atoms, 120 k-points): from 24 s (2 steps) to 54 s (7 steps) on 16 vCPUs (AMD EPYC), summing to 3.5 min.", "r²SCAN+rVV10 single point with band energies, 3 runs (46 atoms, bands at 23 k-points): from 7 s (30 k-points) to 11 s (36 k-points) on 16 vCPUs, summing to 28 s.", "Together these used 64 vCPU-minutes."]}}